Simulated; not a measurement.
{"formula": "AlAs3O9", "space_group": "Cc", "property": "Pockels effect", "method": {"name": "r²SCAN perturbation theory for χ⁽²⁾, the Raman tensors, the Born charges and the vibrations at Γ, in a clamped cell at 0 K and at low optical frequency", "program": "The DFT code, with our own scripts for combining those by Veithen, Gonze and Ghosez's formula", "known_error": "In our tests on ten bulk crystals with gaps over 1.5 eV in r²SCAN, a main entry was typically 16% from the measured one and 0.6 to 1.3 times it, but three or four times off against films of AlN and GaN, and other entries were rougher."}, "notes": ["r is in Voigt's notation, with x along a, y along b and z normal to both. Symmetry gives the entries that aren't listed, and all change sign in the inverted crystal.", "Each largest value is over all polarisations of the light and directions of the field. The field's sense, which isn't given, is the one that makes r positive, and its parts' signs follow that.", "A field E changes the refractive index n by −n³rE/2.", "A direction in square brackets is a lattice vector's.", "The electrons' and the ions' parts are given for the six largest entries only.", "The remaining notes are on the crystal's structure and ground state.", "The gap in r²SCAN is typically 20 to 30% too narrow, by our tests."], "values": {"largest_r_pm_per_V": 1.23, "largest_n3r_pm_per_V": 6.37, "largest_n3r_over_the_permittivity_along_the_field_pm_per_V": 0.97, "of_the_largest_r": {"light_polarised": "at θ = 82° from z and φ = 180° from x", "field": "along [1 0 −1]", "electrons_part_pm_per_V": 0.67, "ions_part_pm_per_V": 0.56, "clamped_permittivity_along_the_field": 6.58}, "r_pm_per_V": {"r11": 1.08, "r42": 0.92, "r23": 0.89, "r13": -0.54, "r33": -0.38, "r31": -0.32, "r51": -0.32, "r53": -0.28, "r62": -0.07, "r21": -0.01}, "electrons_parts_pm_per_V": {"r11": 0.59, "r42": 0.65, "r23": 0.64, "r13": -0.27, "r33": -0.29, "r31": -0.25}, "ions_parts_pm_per_V": {"r11": 0.49, "r42": 0.27, "r23": 0.25, "r13": -0.27, "r33": -0.09, "r31": -0.07}, "refractive_indices_for_light_polarised": {"at θ = 25° from z and φ = 0° from x": 1.714, "along b": 1.726, "at θ = 65° from z and φ = 180° from x": 1.733}}, "structure": {"cell": {"a": 13.337, "b": 6.591, "c": 9.596, "beta": 126.55}, "sites": [["Al", "4a", 0, 0.233, 0], ["As", "4a", 0.1271, 0.1036, 0.8158], ["As", "4a", 0.2391, 0.468, 0.7317], ["As", "4a", 0.3711, 0.0826, 0.681], ["O", "4a", 0.0114, 0.106, 0.8326], ["O", "4a", 0.1123, 0.038, 0.1647], ["O", "4a", 0.145, 0.3515, 0.7758], ["O", "4a", 0.1455, 0.3772, 0.0721], ["O", "4a", 0.2688, 0.2813, 0.6321], ["O", "4a", 0.2768, 0.077, 0.0062], ["O", "4a", 0.3613, 0.4411, 0.4152], ["O", "4a", 0.4064, 0.0384, 0.3544], ["O", "4a", 0.4823, 0.1678, 0.6705]], "relaxed_in": "r²SCAN", "starting_structure": "a calculated one from the Alexandria database"}, "ground_state": {"method": "r²SCAN", "program": "dft", "energy_above_hull_meV_per_atom": 29, "magnetic_order": "none"}, "notes_on_the_results": {"notes": ["The electrons' response keeps r²SCAN's own gap, which is about 3.7 eV on its k-mesh, though a mesh can miss the band edges. The cell is clamped, as above its acoustic resonances, so the part that a piezoelectric strain adds is left out.", "The product n³r is largest for about the same light and field as r.", "The ratio of n³r to the clamped permittivity along the field is largest for about the same light and field as r."]}, "run_times": {"this_property": ["r²SCAN DFPT Raman tensors and χ⁽²⁾ with their ground state (26 atoms, 18 k-points, 48-point k-mesh for the density and further k-points of its own for the field's response): 4.6 min on 16 vCPUs (Intel Xeon).", "r²SCAN DFPT Γ-point phonons, permittivity and Born charges with their ground state (26 atoms, 36 k-points, further k-points of its own for the field's response): 2.0 min on 16 vCPUs (Intel Xeon).", "Together these used 1.7 vCPU-hours."]}}